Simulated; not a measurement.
{"formula": "SrTiPd2", "space_group": "P4/mmm", "property": "plasma frequency and Fermi velocity", "method": {"name": "r²SCAN", "program": "The DFT code and BoltzTraP2 26.3.1", "known_error": "In our tests on 28 metals, its plasma frequencies missed the measured ones by 13% in the median and were mostly too high, most of all in the magnets Fe and FeSn, at 1.7 and 2.6 times the measured."}, "notes": ["BoltzTraP2 interpolated the bands from 594 irreducible k-points. The sums over the Fermi surface are at 300 K, without spin–orbit coupling. The plasma frequency is Drude's, unscreened. All electrons are taken to have one mean free path λ, which isn't calculated. Correlations that make electrons heavier are left out."], "structure": {"cell": {"a": 3.287, "c": 7.412}, "sites": [["Sr", "1a", 0, 0, 0], ["Ti", "1b", 0, 0, 0.5], ["Pd", "2h", 0.5, 0.5, 0.3139]], "relaxed_in": "r²SCAN", "starting_structure": "a calculated one from the Alexandria database"}, "values": {"plasma_frequency_eV": 3.82, "rms_fermi_velocity_1e5_m_per_s": 3.92, "resistivity_times_mean_free_path_1e-16_ohm_m2": 14.5, "lowest_plasma_frequency_eV": 2.57, "highest_plasma_frequency_eV": 4.31, "resistivity_times_mean_free_path_along_best_axis_1e-16_ohm_m2": 12.4, "resistivity_times_mean_free_path_along_worst_axis_1e-16_ohm_m2": 22.3}, "ground_state": {"method": "r²SCAN", "program": "dft", "energy_above_hull_meV_per_atom": 100, "magnetic_order": "none"}, "notes_on_the_results": {"notes": ["The plasma frequency is 4.31 eV in the ab plane and 2.57 along c, with a root mean square of 3.82. On their own k-mesh, these sums have 0.73 states per eV and atom at the Fermi level.", "The resistivity times λ is 12.4 × 10⁻¹⁶ Ω m² in the ab plane and 22.3 along c, with a harmonic mean of 14.5."]}, "run_times": {"this_property": ["r²SCAN single point with band energies, 5 runs (4 atoms, 576 k-points): from 8 s (bands at 105 k-points) to 27 s (bands at 320 k-points) on 4 vCPUs, summing to 91 s.", "BoltzTraP2, band interpolation and Boltzmann transport, 3 runs (4 atoms, 4 bands): from 4 s (234 irreducible k-points) to 8 s (594 irreducible k-points) on 4 vCPUs (AMD EPYC), summing to 17 s.", "Together these used 7.2 vCPU-minutes."]}}